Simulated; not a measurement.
{"formula": "La3Co2", "space_group": "R-3c", "property": "optical response and colour of a metal", "method": {"name": "r²SCAN", "program": "dft", "known_error": "In our tests on 21 metals, its reflectance near 633 nm missed the measured one by 4 percentage points in the median, but by 19 to 28 in copper, TiN and AuAl₂, and in an earlier test by 38 in VN."}, "notes": ["The spectrum is that of independent particles, without local fields or spin–orbit coupling. The free electrons' damping isn't calculated, but taken as 0.1 eV. The transitions between bands are smeared by 0.1 eV, and their lifetimes, which would smooth peaks and dips, are left out.", "A reflectance is a flat surface's at normal incidence, and the colour is that of its mirror reflection in daylight. They and ε are means over polarisations. The film is free-standing and has that mean ε, and the sunlight is AM1.5G. The sphere is far smaller than the wavelength, and a value for a range is a mean over photon energy.", "r²SCAN misplaces the f levels of La, so the transitions from or to them are unreliable.", "The lowest plasmon is taken as the first energy at which ε₁ rises through zero with an ε₂ under 2, or under 5 if that zero is sharp. The strongest peak of energy loss can lie far higher. Over 8 eV ε₁ often grazes zero, so the plasmon can be many eV wide, and another zero could have counted. Its energy hasn't been tested against measurement.", "The remaining notes are on the crystal's structure and ground state.", "r²SCAN puts the magnetic metals Cr, Fe and Co too low in energy beside many of their compounds, so one that has been made can seem unstable, most of all where that element is among its competing phases."], "structure": {"cell": {"a": 6.981, "c": 19.029}, "sites": [["La", "18e", 0.3321, 0, 0.25], ["Co", "12c", 0, 0, 0.1771]], "relaxed_in": "r²SCAN", "starting_structure": "a calculated one from the Open Quantum Materials Database"}, "values": {"unscreened_plasma_energy_of_free_electrons_eV": 2.53, "least_unscreened_plasma_energy_over_polarisations_eV": 2.44, "polarisation_of_plasmon_and_onset": "none, as they are those of the mean ε", "lowest_plasmon_eV": 10.0, "interband_onset_eV": null, "reflectance_percent": {"450 nm": 60, "550 nm": 61, "633 nm": 57, "650 nm": 58}, "permittivity_at_633_nm": {"ε1": -0.01, "ε2": 25}, "interband_ε2": {"0.5 eV": 53, "0.75 eV": 41, "1 eV": 42, "1.25 eV": 39, "1.5 eV": 30, "2 eV": 25, "3 eV": 15, "5 eV": 4.0}, "plasmonic_quality_−ε1/ε2_at_633_nm": 0.0, "colour_CIELAB": {"L*": 82, "a*": -2, "b*": 0, "C*": 2}, "sunlight_absorbed_by_an_opaque_piece_percent": 39, "daylight_through_a_10_nm_film_percent": 17, "width_of_hyperbolic_range_eV": 0.0, "absorption_of_a_small_sphere_in_water_um2_per_um3": {"400 to 700 nm": 13, "700 to 1350 nm": 4.2}, "mean_interband_ε2_from_800_to_2500_nm": 40}, "ground_state": {"method": "r²SCAN", "program": "dft", "energy_above_hull_meV_per_atom": 153, "magnetic_order": "none"}, "notes_on_the_results": {"notes": ["The free electrons' plasma energy is 2.53 eV (2.4 across c and 2.7 along c). The mean ε₁ first rises through zero at 0.50 eV, but with an ε₂ of 58 that is too damped to count as a plasmon. The lowest zero that is sharp, or has little loss, is the plasmon at 10.00 eV.", "The mean ε₂ of the transitions between bands is already over 1 at 0.3 eV, the lowest energy that is looked at, so no onset is given. A clear window, in which it stays under 1 just above the plasmon, is looked for only where the plasmon lies under 5 eV.", "At 633 nm, by axis, ε is 3.1 + 24i across c and −6.2 + 29i along c. Depending on the polarisation, it reflects 54% across c and 63% along c, a contrast of 9 points.", "The absorption of a small sphere of it in water has no strong, clear peak between 0.5 and 5 eV, but rises to 134 μm² per μm³ by 5 eV. The sphere's plasmon needs ε₁ near −3.5 and a small ε₂.", "From 1.60 eV to 2.15 eV, ε₁ is negative for one polarisation and positive for another, and that is the widest of several such stretches. But to count as hyperbolic it has to be larger in size than ε₂ in both, and no such range is 0.05 eV wide. Within that stretch it comes nearest at 2.00 eV, where ε is 3.5 + 24i across c and −6.6 + 28i along c.", "The remaining notes are on the crystal's structure and ground state.", "Another structure of this formula, one built by analogy in space group Pnnm, lies 43 meV per atom below the crystal."]}, "run_times": {"this_property": ["r²SCAN single point with independent-particle optics (10 atoms, 245 k-points, 236 bands, k·p interpolation between the k-points): 4.3 min on 4 vCPUs (Intel Xeon)."]}}